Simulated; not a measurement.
{"material": "amorphous SiO₂/largely crystalline HfO₂ with an oxide layer of 50% Lu and 50% Y", "family": "dipole layers between amorphous silica and largely crystalline hafnia", "design": {"dopant": "Lu", "codopant": "Y", "share": 50}, "added_cations_1e14_per_cm2": {"Lu": 3.63, "Y": 3.63}, "method": "Learned potentials made this structure. NEP89 quenched the two films, and PET-MAD relaxed them, and then, with every mass set to 25 u, melted the middle of the stack at 5000 K, held it at 3200 K for 4.5 ps, cooled it to 1400 K in 9 ps and then to 100 K, and relaxed it. r²SCAN at 500 eV (PAW, Γ point, dipole correction) then relaxed it for up to 12 steps, towards 0.12 eV/Å. Atoms tagged 0 stayed where the potentials put them, and those tagged 2 moved as one body. The undoped stacks' and crystalline oxides' values were calculated beforehand in the DFT code, with the same PAW files. A threshold shift is the vacuum step of a blank, which is the same stack with a layer of HfO₂, less this stack's.", "check_against_measurements": "This method missed its check: for six elements, differences between mean shifts were 0.32 V off, where 0.25 was allowed and predicting no change gives 0.44. That supports a large change's direction, and not its size. The other quantities are unchecked. No measured shift was compared for Lu. Measured with Y alone, in other stacks: −0.14 V for 0.1 nm of its oxide, and −0.22 V for 0.7 nm (Zheng et al., IEEE Transactions on Electron Devices, 2022).", "limits": "There is no silicon channel, gate metal or fixed charge, and the layer was put at the interface by hand. The potentials have no explicit long-range electrostatics. PET-MAD's energies favour large dipoles more than r²SCAN's do, so it probably exaggerates differences between layers. The slab's free faces can set its gap. The melt's height is fixed by an assumed volume for each oxide, which the added thickness mostly repeats.", "note": "This is one small glass. Its step scatters from glass to glass by 0.6 to 1.2 V, depending on the layer, so only the mean of many is a prediction. A state's shares are as the DFT code divides it among the atoms, and another division would give other shares.", "zero_of_the_shifts": "The blank only adds HfO₂ to HfO₂, which should shift nothing, yet its vacuum step lies 0.26 ± 0.05 V from that of the stack with no layer, for an unknown cause. So the zero of these shifts is unsure by about that much, and those from the blank were mostly more negative than the measured ones.", "threshold_shift_of_all_cells_V": {"mean": -0.373, "standard_error": 0.077, "cells": 128, "mean_from_the_stack_with_no_layer": -0.108}, "r2SCAN": {"vacuum_step_hafnia_less_silica_eV": -0.968, "slab_gap_eV": 4.489, "highest_filled_state_shares": {"O": 0.94, "Si": 0.0, "Hf": 0.03, "Lu": 0.02, "Y": 0.01}, "lowest_empty_state_shares": {"O": 0.39, "Si": 0.0, "Hf": 0.6, "Lu": 0.0, "Y": 0.0}, "threshold_shift_V": -0.03, "largest_force_left_eV_per_angstrom": 0.076, "dopants": {"Lu": {"effective_coordination_number": 5.61, "oxygen_bond_angstrom": 2.225, "share_of_its_oxygens_on_Si": 0.4, "share_of_its_oxygens_on_Hf": 0.65}, "Y": {"effective_coordination_number": 5.43, "oxygen_bond_angstrom": 2.236, "share_of_its_oxygens_on_Si": 0.3, "share_of_its_oxygens_on_Hf": 0.7}}, "Si_O_Si_bridges": 42, "oxygens_on_one_Si": 12, "O_O_bonds": 0}, "structure_from_the_learned_potentials": {"cell_angstrom": [10.5, 10.5, 29.0], "elements": "O O Si Si Si Si O Si O O O Si O O O O O O O O Si Si Si Si O O O O O O O Si O O O O O O Si O Si O O O Si Si Si Si O O Si Si Si O O O Si O O O O O O Si Si Si O O O O O O Hf O O O Hf O Hf O O Hf Hf O Hf O O O O Hf O Hf Hf O O O O O O O O O O O O O O O O Hf O O Hf Hf O Hf O O O O Hf Hf Hf O Hf Hf Hf Hf O O O O O O Hf O O O O Hf Hf O O Hf Lu Y O O O Y Y O O O O O O O O Lu Lu O Lu Y", "tags": "01000011111001110101001001000010001001101101101111101111101100010011000011211122222122212221112211222121211111121222211212121221121122211211212111111111111111111111", "positions_angstrom": [[1.488, 1.186, 6.888], [3.737, 1.178, 10.198], [5.208, 3.607, 6.232], [2.001, 6.512, 8.453], [0.108, 1.765, 7.582], [2.524, 10.424, 6.662], [8.862, 2.767, 10.951], [8.369, 3.232, 14.663], [3.214, 3.052, 11.938], [2.716, 0.617, 12.731], [5.234, 1.3, 12.402], [10.142, 4.735, 7.882], [2.964, 9.984, 8.181], [9.121, 8.041, 10.137], [4.692, 9.255, 9.817], [9.127, 3.241, 16.104], [0.076, 7.246, 5.088], [6.727, 7.2, 10.221], [6.92, 10.474, 6.1], [5.008, 7.608, 11.841], [5.449, 0.636, 6.434], [6.545, 5.991, 6.373], [4.756, 5.978, 11.696], [3.738, 6.014, 6.097], [5.057, 3.62, 7.848], [6.732, 3.848, 9.833], [7.717, 6.801, 5.618], [5.443, 2.107, 5.755], [2.614, 6.814, 5.264], [1.752, 9.341, 5.73], [2.099, 6.969, 9.993], [5.653, 4.68, 8.911], [9.348, 0.839, 7.073], [1.266, 7.563, 7.457], [7.005, 9.574, 10.836], [9.539, 5.99, 7.062], [3.376, 6.123, 7.682], [0.477, 10.442, 14.021], [8.251, 4.101, 10.284], [9.103, 8.836, 6.203], [1.222, 1.136, 13.191], [0.248, 1.847, 9.194], [10.342, 3.314, 7.102], [6.692, 3.419, 14.602], [5.419, 4.467, 14.463], [9.23, 7.217, 6.017], [3.759, 1.563, 11.808], [5.788, 8.481, 10.686], [4.8, 5.363, 10.164], [9.064, 4.399, 8.969], [9.949, 1.609, 10.587], [4.172, 0.146, 9.059], [1.778, 6.507, 11.524], [5.377, 1.003, 15.584], [8.472, 5.475, 11.161], [0.879, 5.213, 11.982], [8.137, 7.08, 11.031], [7.96, 9.428, 8.297], [0.442, 1.522, 11.83], [9.232, 0.188, 10.363], [6.523, 4.466, 5.806], [3.907, 4.44, 5.669], [3.986, 0.092, 5.914], [8.339, 9.463, 9.874], [1.427, 7.761, 5.84], [8.323, 10.082, 6.871], [5.441, 5.13, 12.935], [3.193, 5.9, 12.102], [5.176, 6.732, 5.906], [1.083, 5.178, 8.493], [6.45, 5.825, 8.024], [5.37, 0.556, 8.054], [9.365, 9.78, 18.406], [8.9, 7.987, 19.219], [7.465, 4.262, 22.09], [4.094, 0.627, 18.023], [6.439, 1.017, 13.953], [9.212, 5.669, 20.337], [7.466, 8.043, 23.468], [0.47, 6.796, 21.887], [3.965, 4.268, 22.099], [5.716, 5.379, 22.373], [3.963, 8.046, 23.474], [9.194, 0.354, 20.17], [5.716, 0.134, 22.381], [0.465, 4.267, 22.099], [9.215, 1.497, 23.861], [5.656, 5.596, 20.167], [2.214, 1.502, 23.868], [3.965, 2.798, 23.492], [5.715, 1.499, 23.859], [2.247, 9.872, 18.029], [7.494, 6.676, 19.764], [9.103, 2.963, 19.721], [2.215, 9.194, 23.905], [2.215, 3.946, 23.912], [2.44, 3.141, 19.894], [0.577, 3.089, 17.736], [9.212, 3.942, 23.91], [0.468, 9.521, 22.089], [3.958, 1.549, 21.906], [0.772, 8.606, 18.747], [2.214, 6.752, 23.852], [3.848, 3.257, 17.586], [7.464, 1.544, 21.904], [7.647, 5.514, 18.139], [2.191, 0.735, 16.262], [7.394, 0.035, 18.336], [3.911, 6.004, 17.999], [3.782, 1.883, 16.17], [5.469, 5.526, 15.68], [3.953, 6.797, 21.888], [9.147, 4.042, 18.035], [0.467, 8.044, 23.473], [5.717, 9.19, 23.9], [2.215, 0.14, 22.386], [7.465, 9.517, 22.082], [10.183, 7.718, 14.792], [5.991, 8.052, 19.614], [3.964, 9.521, 22.089], [4.126, 7.062, 16.283], [0.465, 2.797, 23.493], [3.947, 1.778, 19.816], [9.216, 6.747, 23.841], [5.575, 9.615, 18.399], [9.215, 5.378, 22.373], [2.215, 5.384, 22.377], [4.107, 6.994, 19.815], [5.649, 2.866, 19.846], [5.718, 3.944, 23.911], [2.207, 6.047, 20.084], [2.328, 0.409, 20.129], [5.713, 6.75, 23.839], [0.467, 1.549, 21.906], [7.465, 2.795, 23.489], [5.63, 0.352, 20.239], [0.476, 0.516, 18.105], [9.214, 9.187, 23.898], [9.336, 10.197, 16.39], [7.39, 1.698, 19.661], [9.217, 0.134, 22.382], [4.082, 3.502, 14.689], [7.464, 6.791, 21.885], [0.267, 6.894, 19.682], [2.136, 4.51, 18.342], [9.814, 6.217, 13.261], [8.421, 1.661, 14.182], [7.028, 9.747, 13.982], [2.85, 6.471, 14.818], [5.765, 4.31, 18.169], [0.555, 1.915, 19.772], [1.287, 2.438, 14.198], [1.192, 7.686, 12.428], [9.03, 4.37, 13.807], [8.308, 7.565, 12.55], [0.219, 5.594, 18.208], [7.364, 2.864, 17.962], [2.655, 8.548, 16.508], [3.645, 8.735, 19.044], [0.15, 1.501, 16.139], [9.012, 9.463, 14.446], [5.458, 8.446, 16.797], [2.374, 4.198, 13.373], [1.679, 8.376, 14.489]]}, "structure_after_r2SCAN": {"cell_angstrom": [10.5, 10.5, 29.0], "elements": "O O Si Si Si Si O Si O O O Si O O O O O O O O Si Si Si Si O O O O O O O Si O O O O O O Si O Si O O O Si Si Si Si O O Si Si Si O O O Si O O O O O O Si Si Si O O O O O O Hf O O O Hf O Hf O O Hf Hf O Hf O O O O Hf O Hf Hf O O O O O O O O O O O O O O O O Hf O O Hf Hf O Hf O O O O Hf Hf Hf O Hf Hf Hf Hf O O O O O O Hf O O O O Hf Hf O O Hf Lu Y O O O Y Y O O O O O O O O Lu Lu O Lu Y", "tags": "01000011111001110101001001000010001001101101101111101111101100010011000011211122222122212221112211222121211111121222211212121221121122211211212111111111111111111111", "positions_angstrom": [[1.488, 1.186, 6.888], [3.634, 1.23, 10.078], [5.208, 3.607, 6.232], [2.001, 6.512, 8.453], [0.108, 1.765, 7.582], [2.524, 10.424, 6.662], [8.782, 2.712, 10.883], [8.261, 3.0, 14.371], [3.091, 3.046, 11.821], [2.649, 0.544, 12.565], [5.142, 1.275, 12.213], [10.142, 4.735, 7.882], [2.964, 9.984, 8.181], [9.12, 8.01, 10.11], [4.69, 9.296, 9.866], [8.919, 2.977, 15.844], [0.076, 7.246, 5.088], [6.712, 7.207, 10.184], [6.92, 10.474, 6.1], [4.989, 7.57, 11.81], [5.449, 0.636, 6.434], [6.545, 5.991, 6.373], [4.694, 5.951, 11.63], [3.738, 6.014, 6.097], [5.057, 3.62, 7.848], [6.706, 3.846, 9.837], [7.717, 6.801, 5.618], [5.443, 2.107, 5.755], [2.614, 6.814, 5.264], [1.752, 9.341, 5.73], [2.073, 7.016, 9.97], [5.653, 4.68, 8.911], [9.348, 0.839, 7.073], [1.266, 7.563, 7.457], [7.026, 9.556, 10.83], [9.539, 5.99, 7.062], [3.376, 6.123, 7.682], [0.284, 10.368, 13.751], [8.227, 4.084, 10.263], [9.103, 8.836, 6.203], [1.182, 1.048, 13.086], [0.228, 1.835, 9.191], [10.342, 3.314, 7.102], [6.597, 3.22, 14.329], [5.306, 4.248, 14.253], [9.23, 7.217, 6.017], [3.656, 1.576, 11.678], [5.785, 8.48, 10.697], [4.754, 5.374, 10.097], [9.052, 4.414, 8.965], [9.924, 1.605, 10.574], [4.172, 0.146, 9.059], [1.727, 6.526, 11.487], [5.006, 0.816, 15.313], [8.428, 5.456, 11.151], [0.795, 5.24, 11.885], [8.119, 7.058, 10.982], [7.96, 9.428, 8.297], [0.41, 1.685, 11.828], [9.281, 0.137, 10.409], [6.523, 4.466, 5.806], [3.907, 4.44, 5.669], [3.986, 0.092, 5.914], [8.357, 9.448, 9.868], [1.427, 7.761, 5.84], [8.323, 10.082, 6.871], [5.399, 5.051, 12.806], [3.135, 5.871, 12.021], [5.176, 6.732, 5.906], [1.083, 5.178, 8.493], [6.45, 5.825, 8.024], [5.37, 0.556, 8.054], [9.04, 9.437, 18.082], [8.575, 7.628, 18.856], [7.141, 3.928, 21.755], [3.734, 0.31, 17.696], [6.23, 0.882, 13.797], [8.897, 5.302, 19.982], [7.142, 7.709, 23.134], [0.146, 6.462, 21.552], [3.641, 3.934, 21.764], [5.392, 5.044, 22.038], [3.64, 7.712, 23.139], [8.864, 0.006, 19.834], [5.392, -0.2, 22.046], [0.141, 3.933, 21.764], [8.891, 1.163, 23.526], [5.353, 5.248, 19.846], [1.89, 1.168, 23.534], [3.641, 2.464, 23.158], [5.392, 1.165, 23.524], [1.933, 9.519, 17.815], [7.172, 6.327, 19.427], [8.775, 2.621, 19.433], [1.892, 8.86, 23.57], [1.891, 3.612, 23.577], [2.142, 2.796, 19.598], [0.287, 2.75, 17.489], [8.888, 3.608, 23.576], [0.144, 9.187, 21.754], [3.634, 1.214, 21.571], [0.429, 8.29, 18.493], [1.89, 6.417, 23.517], [3.454, 2.92, 17.177], [7.14, 1.21, 21.569], [7.323, 5.166, 17.809], [1.879, 0.136, 15.914], [7.065, -0.309, 18.003], [3.63, 5.632, 17.719], [3.319, 1.571, 15.758], [5.306, 5.233, 15.526], [3.629, 6.463, 21.553], [8.845, 3.74, 17.786], [0.143, 7.71, 23.138], [5.393, 8.856, 23.566], [1.891, -0.194, 22.051], [7.141, 9.183, 21.747], [10.022, 7.642, 14.669], [5.688, 7.687, 19.2], [3.64, 9.187, 21.754], [3.833, 6.696, 16.029], [0.141, 2.463, 23.158], [3.632, 1.431, 19.494], [8.892, 6.413, 23.506], [5.238, 9.299, 18.057], [8.891, 5.044, 22.038], [1.891, 5.05, 22.042], [3.813, 6.652, 19.504], [5.32, 2.521, 19.461], [5.394, 3.61, 23.576], [1.885, 5.709, 19.76], [2.0, 0.064, 19.814], [5.39, 6.416, 23.504], [0.143, 1.215, 21.571], [7.141, 2.461, 23.154], [5.308, 0.012, 19.905], [0.163, 0.18, 17.817], [8.89, 8.853, 23.564], [9.024, 9.934, 16.068], [7.071, 1.351, 19.317], [8.893, -0.2, 22.047], [3.985, 3.298, 14.405], [7.14, 6.456, 21.55], [-0.058, 6.554, 19.351], [1.835, 4.174, 18.053], [9.735, 6.08, 13.229], [8.276, 1.427, 13.895], [6.735, 9.589, 13.739], [2.543, 6.081, 14.602], [5.452, 3.946, 17.788], [0.236, 1.584, 19.467], [1.431, 2.202, 14.263], [1.159, 7.707, 12.386], [9.013, 4.126, 13.565], [8.29, 7.546, 12.506], [-0.083, 5.283, 17.853], [7.088, 2.515, 17.622], [2.331, 8.054, 16.406], [3.356, 8.426, 18.824], [-0.136, 1.167, 15.916], [8.762, 9.301, 14.046], [5.086, 8.174, 16.432], [2.253, 4.178, 13.311], [1.458, 8.412, 14.446]]}, "run_times": ["melt and quench of 2 cells with the learned potential PET-MAD, 64 runs (164 atoms): 2,047 to 5,212 s each on 4 vCPUs (AMD EPYC, Intel Xeon).", "r²SCAN relaxation, 128 runs (164 atoms): 135 to 1,045 s each on 16 vCPUs (AMD EPYC, Intel Xeon).", "HSE06 single point, 4 runs (164 atoms): 810 to 1,024 s each on 16 vCPUs (Intel Xeon)."]}